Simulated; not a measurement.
{"formula": "Li2VO(SO4)2", "space_group": "I4cm", "property": "relaxed structure and formation energy", "method": {"name": "r²SCAN+U (U = 1 eV on V)", "program": "dft", "known_error": "On oxides and halides with a U in our tests, it missed measured formation enthalpies by 0.03 eV per atom and volumes by 1% on average. Its competing phases and elements may have used one too. Put on one zero, their energies agreed within 0.13 meV per atom in nine of ten, but about one magnetic run in fifty ended in another state."}, "notes": ["A learned potential took the relaxation's first steps, and DFT finished it. No distortion of lower symmetry was looked for, except any that an order of spins or orbitals brings, so the crystal may be unstable against one.", "The hull is built from a list of measured and predicted phases of these elements, in the same method. Most of those were relaxed by a learned potential and then loosely by DFT, which in a few left the potential's cell as it was.", "The energies of the metals with a U, and of O₂, F₂ and Cl₂, each have a shift that is fitted to measured formation enthalpies.", "A label such as O1 counts that element's sites, in the structure's order.", "The formation energy is relative to bcc Li, V's fitted energy, orthorhombic S₈ and O₂'s fitted energy.", "Our list of phases has no other structure of this formula, so none was compared.", "In our tests on six oxides and oxyhalides of Ti or V with one d electron, the gap in r²SCAN with a U was 0.1 to 0.7 eV too narrow in three, but about 0.8 too wide in the three whose measured gaps are only 0.1 to 0.2 eV.", "r²SCAN+U can choose the wrong magnetic order, or give one to a crystal that really has none.", "A U can give moments to a compound with one d electron that really has none, as it does the metal SrVO₃, and VO₂, whose ions really pair."], "caution": "Some of these results are doubtful; see the notes after them.", "structure": {"cell": {"a": 8.809, "c": 8.732}, "sites": [["Li", "8c", 0.1116, 0.6116, 0], ["V", "4a", 0, 0, 0.1669], ["S", "8c", 0.1953, 0.6953, 0.6426], ["O", "4a", 0, 0, 0.3476], ["O", "8c", 0.1104, 0.6104, 0.5274], ["O", "8c", 0.1552, 0.6552, 0.7969], ["O", "16d", 0.1366, 0.1755, 0.6142]], "relaxed_in": "r²SCAN+U (U = 1 eV on V)", "before_relaxation": {"source": "a calculated one from the Materials Cloud three-dimensional crystals database, as copied in the data set Massive Atomic Diversity", "space_group": "I4cm", "cell": {"a": 8.792, "c": 8.852}, "sites": [["Li", "8c", 0.1127, 0.6127, 0], ["V", "4a", 0, 0, 0.1661], ["S", "8c", 0.1947, 0.6947, 0.6445], ["O", "4a", 0, 0, 0.3444], ["O", "8c", 0.1089, 0.6089, 0.5306], ["O", "8c", 0.1554, 0.6554, 0.7981], ["O", "16d", 0.1357, 0.175, 0.6151]]}}, "values": {"formation_energy_eV_per_atom": -2.027, "energy_above_hull_meV_per_atom": 1, "band_gap_eV": 3.05, "gap_is_direct": true, "least_direct_gap_eV": 3.05, "density_g_per_cm3": 2.68, "volume_Å3_per_atom": 12.1, "magnetic_order": "antiferromagnetic", "kind_of_order_is_decided_in_this_method": true, "net_moment_μB_per_formula_unit": 0.0, "dimensions_of_bonding": 3, "is_polar": true, "nearest_neighbours_Å": {"S–O": 1.44, "V–O": 1.58, "Li–O": 1.85}, "neighbours": {"Li": "5 O (1 at 1.85, 2 at 1.97 and 2 at 2.14 Å) [LiO₅ square pyramid]", "V": "5 O (1 at 1.58 and 4 at 2.01 Å) [VO₅ square pyramid]", "S": "4 O (1 at 1.44, 1 at 1.46 and 2 at 1.51 Å)", "O1": "1 V at 1.58 Å", "O2": "1 S at 1.46 Å and 2 Li at 1.97 Å", "O3": "1 S at 1.44 Å and 1 Li at 1.85 Å", "O4": "1 S at 1.51 Å, 1 V at 2.01 Å and 1 Li at 2.14 Å"}, "shortest_distances_of_other_pairs_Å": {"Li–Li": 2.78, "Li–V": 3.85}, "lowest_mixture_of_other_formulas": [{"formula": "Li2SO4", "space_group": "P2_1/c", "share_of_atoms": 0.5, "formation_energy_eV_per_atom": -2.128, "structure_is_from": "the Materials Project"}, {"formula": "VO(SO4)", "space_group": "Pnma", "share_of_atoms": 0.5, "formation_energy_eV_per_atom": -1.928, "structure_is_from": "the Materials Project"}], "energy_above_that_mixture_meV_per_atom": 1}, "notes_on_the_results": {"notes": ["The lowest orders that were compared lie within 1 meV per magnetic atom of each other, so in this method the crystal would order only below about 10 K, if at all, unless other pairs of spins couple more strongly.", "Through its 5 O, Li shares edges with 1 Li and 1 S, and corners with 2 V and 3 S. Through its 5 O, V shares corners with 4 Li and 4 S. Through its 4 O, S shares an edge with 1 Li, and corners with 3 Li and 2 V.", "The relaxed crystal is itself among the listed phases, one from OQMD.", "Occupations of the d shells' natural orbitals, out of 1 for each spin, with U = 1 eV on V: V, majority 0.99, 0.37, 0.31 × 2, 0.21 and minority 0.32, 0.24 × 2, 0.20, 0.06.", "The electrons with a U may settle in several states, and this is the lowest that a search found in this cell.", "The band gap is direct, at the zone-boundary point k = (0.5, 0.5, 0). The valence bands are as high at the zone-boundary point k = (0.5, 0, 0.5), to within 0.01 eV. Here k is in the reciprocal axes of the conventional cell."]}, "run_times": {"relaxation_and_ground_state": ["The learned potential PET-OMat, first guess at the structure, which DFT may not use (28 atoms): 19 s on 4 vCPUs (AMD EPYC).", "r²SCAN+U single point, 8 runs (28 atoms): from 17 s (3×3×3 k-mesh, spin-polarised, light settings) to 24 s (32 k-points, spin-polarised, light settings) on 4 vCPUs, summing to 2.7 min.", "r²SCAN+U single point, 7 runs (spin-polarised): from 13 s to 28 s (both of those: 56 atoms, 16 k-points, light settings) on 16 vCPUs (AMD EPYC), summing to 2.2 min.", "r²SCAN+U search for the lowest filling of the orbitals, 2 runs (28 atoms, 2×2×2 k-mesh, spin-polarised, light settings): 15 to 33 s each on 4 vCPUs (AMD EPYC).", "r²SCAN+U relaxation (28 atoms, 3×3×3 k-mesh, spin-polarised, 6 steps): 18 s on 16 vCPUs (AMD EPYC).", "r²SCAN+U single point with band energies, 2 runs (28 atoms, 5×5×5 k-mesh, spin-polarised): 33 s (bands at 42 k-points) and 40 s (bands at 46 k-points) on 16 vCPUs (AMD EPYC).", "Together these used 75 vCPU-minutes."]}}